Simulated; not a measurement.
{"formula": "KScO2", "space_group": "R-3m", "property": "point defect", "of": {"defect": "interstitial K"}, "method": {"name": "DD-RSH-CAM supercell at one k-point, with the atoms held where r²SCAN left them after a search in PBEsol, and corrected for its size", "program": "VASP 6.6.1, with our DFT code for the band gap and the permittivities, and pydefect 0.10.1 for the correction"}, "notes": ["Charges from +1 to −1 were calculated, in a supercell of 64 atoms whose images lie 9.6 Å apart. There, at one mean-value k-point, away from Γ, VASP relaxed six defect structures with PBEsol, and then, with r²SCAN, the best at each charge that the defect held. A relaxation stops, often at its first step in the second functional, once it is predicted to gain under 4 meV more in the first or 8 meV in the second, and that gain is counted. One that runs out of steps may have up to 50 meV left. The size correction (after Kumagai and Oba) uses a static permittivity of 8.4 to 19.0 by axis.", "Only its likeliest places were calculated, so a lower one may have been missed. Only the nearest neighbours are listed, so longer bonds may be left out.", "In our tests on nine oxides of Zn, Cd or main-group metals, DD-RSH-CAM's gap was always wider than the measured one, by 0.7 eV on average. So this gap may be too wide, and levels may lie nearer one edge or both than is given.", "The remaining notes are on the crystal's structure and ground state.", "The gap in r²SCAN is typically 20 to 30% too narrow, by our tests."], "values": {"host_band_gap_eV": 7.14, "stable_charges": [1, 0], "further_charges_may_be_stable": true, "transition_levels": [{"charges": "+1/0", "above_valence_band_eV": 6.72, "below_conduction_band_eV": 0.42}]}, "structure": {"cell": {"a": 3.213, "c": 18.314}, "sites": [["K", "3a", 0, 0, 0], ["Sc", "3b", 0, 0, 0.5], ["O", "6c", 0, 0, 0.226]], "relaxed_in": "r²SCAN", "starting_structure": "a calculated one from the Materials Project"}, "ground_state": {"method": "r²SCAN", "program": "our DFT code", "energy_above_hull_meV_per_atom": 0, "magnetic_order": "none"}, "notes_on_the_results": {"notes": ["VASP then ran DD-RSH-CAM on two of the defect's structures and on the perfect cell, with the atoms held. Those are the states that were stable in r²SCAN or might become so, and the hybrid hasn't tested any other charge. The valence-band top is the perfect cell's highest level, moved by r²SCAN's step from its k-point to the true top, and the gap of 7.1 eV is DD-RSH-CAM's by our DFT code. DD-RSH-CAM's share of exact exchange falls from 100% at short range to 28% at long range, which is the inverse of the crystal's electronic permittivity, and is half way between at 0.3 Å.", "As the Fermi level rises through the gap, the defect's charge goes from +1 to 0. (+1/0) lies 6.72 eV above the valence-band top and 0.42 eV below the conduction-band bottom. No negative state was found to be stable in the gap (but no starting structure put a second electron into the first one's distortion).", "Counting from the valence-band top, the study from r²SCAN's energies, in HSE06's gap of 5.4 eV, has (+1/0) at 4.88 eV. That puts (+1/0) 0.49 eV below HSE06's conduction-band bottom. That study's energy at a charge of 0 isn't plain r²SCAN's, whose self-interaction tends to spread a carrier. The trapped electron's energy is taken from its orbital, as calculated in the same structure without that carrier.", "At a charge of +1, it has 4 O at 2.44 Å, 3 K at 2.55 Å and 1 Sc at 2.78 Å. At a charge of 0, with one unpaired electron and 61% of the atoms' spin on one Sc, it has 4 O at 2.41 to 2.52 Å, 3 K at 2.56 Å and 1 Sc at 2.76 Å.", "With self-interaction taken out, the study in r²SCAN traps an electron 0.49 eV from the conduction-band bottom, at a charge of 0. Methods can differ by half an eV or more on such a carrier, even on one structure."], "on_the_method": {"known_error": "This sort of defect wasn't checked systematically, but donors' levels deeper than 0.1 eV were 0.4 eV from measured ones on average, and anion vacancies' 0.2 eV."}}, "run_times": {"this_property": ["Our DFT code, r²SCAN DFPT permittivity and Born charges with their ground state (4 atoms, 196 k-points, further k-points of its own for the field's response): 10 s on 4 vCPUs (AMD EPYC).", "Our DFT code, RPA@r²SCAN dielectric matrix at one q-point with its ground state (4 atoms, 16 k-points, 490 empty bands, 150 eV screening cutoff): 3 s on 4 vCPUs (Intel Xeon).", "Our DFT code, DD-RSH-CAM single point (4 atoms, 100 k-points): 77 s on 16 vCPUs (Intel Xeon).", "Our DFT code, DD-RSH-CAM's screened stand-in single point with band energies (4 atoms, 100 k-points, bands at 4 k-points): 73 s on 16 vCPUs (Intel Xeon).", "Our DFT code, r²SCAN single point (4 atoms, 196 k-points): 2 s on 4 vCPUs (AMD EPYC).", "Our DFT code, HSE06 single point with band energies (4 atoms, 100 k-points, bands at 4 k-points): 77 s on 16 vCPUs (Intel Xeon).", "Our DFT code, r²SCAN single point with band energies (4 atoms, 432 k-points, bands at 4 k-points): 4 s on 4 vCPUs (AMD EPYC).", "Our DFT code, r²SCAN DFPT Γ-point phonons, permittivity and Born charges with their ground state (4 atoms, 196 k-points, further k-points of its own for the field's response): 13 s on 4 vCPUs (AMD EPYC).", "pydefect, finite-size charge corrections, 11 runs: 2 to 4 s each on 4 vCPUs (AMD EPYC), summing to 27 s.", "Its runs, timed or not, include those on the perfect crystal, and the semilocal search for the defect's structures."]}}